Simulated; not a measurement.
{"step": "HI* → H* + I*", "covered_by": "tmm*, 3 in the cell, or 2.9 a nm²", "abbreviations": {"tmm": "trimethylenemethane, C4H6"}, "face": "Ru(0001)", "about": "Part of a network of reactions for the thermal atomic layer deposition of Ru on itself. The slab was cut from the crystal at rev-vdW-DF2's lattice (a = 2.711, c = 4.276 Å), and is 6.4 Å thick, with its lowest 50% of atoms held. In rev-vdW-DF2's tests of this slab with Cl, CO and an adatom, a finer k-mesh than the energies' moved an energy of adsorption by up to 0.01 eV (0.5%), a wider cell (where the site was the same) by 0.01 eV (0.6%), and more held layers by 0.07 eV (3.3%), where the percentages are of those energies' mean size.", "method": "Plane-wave PAW DFT in our DFT code. rev-vdW-DF2 made the structures and vibrations, from starts that learned potentials proposed, and r²SCAN+rVV10, optB88-vdW and RPBE are single points on those structures. optB88-vdW is close kin to rev-vdW-DF2, so their agreement shows little. RPBE has no dispersion, so it binds large fragments too weakly, to the slab and to each other. A star marks what is adsorbed. Energies are electronic, with no zero-point energy unless they say so. PET-MAD ran with D3 dispersion. The slab is Ru64, with its lowest 32 atoms held, in a cell of 1.02 nm² by 25 Å, with a dipole correction. Its k-mesh is 2×2 shifted for structures and 3×3 shifted for energies, which are extrapolated from a Gaussian smearing of 0.2 eV. Each energy had a search for lower electronic states. rev-vdW-DF2's also tested for a magnet, and the other methods have spin only where it found one. In a bond or a structure the slab's atoms are marked (s) and the layer's (l), and z is from the slab's highest atom under the layer alone. Atoms count as bonded within 1.22 times the sum of their covalent radii plus 0.1 Å, and hollows of different stacking aren't told apart. Wavenumbers are with the slab held still, so by the reduced mass the stretch of a bond to one of its atoms is too low, by up to about half where that atom is much the lighter. The layer is held still too, so the stretch of a heavy atom's bond to one of its light atoms can be several times too low. The layer's copies are spectators, and whatever the equation names is added to them. Every structure has that same count, which stay whole on the slab but are arranged anew, and its energy is taken against the layer alone, as its own search arranged it, which needn't be the lowest way. What is added can squeeze the spectators into the rest of a small cell, which can cost more than on a wide face at this coverage. Only a metal atom that is added, bare or in a complex, may bond to spectators, and not if one of its ligands is their like. Any other bond to one counts as another species, and so as another step. Whether such a layer would form, or last at a process's temperature, isn't tested here. Each reactant and product is at its lowest found, in a cell of its own with the whole layer.", "the_layer_alone_in_rev-vdW-DF2": {"copies_by_their_bonds": {"C to 1 Ru (×3)": 2, "C to 1 Ru (×4)": 1}}, "search": "The learned potential PET-MAD began 18 scans and 40 guesses with the bonds half made, tried tops in 112 further arrangements of the spectators, and refined the lowest. DFT tried 3 of its lowest paths, and a lower one may exist. Moves between sites, of the spectators too, are taken to be faster than the step.", "known_errors": ["Against 15 barriers of small molecules on Ru, Rh, Ir and NiAl, derived from measurements (three are those of functionals that match molecular beams, one of them RPBE), the mean absolute error was 0.41 eV (46% of the mean size) in rev-vdW-DF2, 0.50 (55%) in r²SCAN+rVV10, 0.35 (39%) in optB88-vdW and 0.16 (18%) in RPBE. On average rev-vdW-DF2 put the 7 from the gas 0.56 eV (77%) too low, the 5 splittings on the surface 0.29 eV (31%) too low and the 3 recombinations 0.28 eV (22%) too high. In rev-vdW-DF2, 29 differences between them of over 0.2 eV (0.87 on average) were 58% off, and 86% had the right sign. So rev-vdW-DF2 missed our pass mark (0.2 eV and 25%, with differences under 50% off and 85% right in sign). RPBE met it. Trends between faces are barely tested. No measured case had a halogen, a precursor or a large ligand, or was on Mo or a silicide.", "That check is of clean faces. Among spectators only two values were checked, water's binding among O on Ru and CO's barrier to burning among O on Rh (with 0.44 of a layer, against the measured 0.5), and the mean absolute error was 0.18 eV (20% of the mean size) in rev-vdW-DF2, 0.33 (37%) in r²SCAN+rVV10, 0.18 (21%) in optB88-vdW and 0.27 (30%) in RPBE. These are too few for a pass.", "A lower arrangement may exist. A fragment that is no step's reactant has seldom had such a start.", "Of 161 random states and tops on covered faces, a search twice as long from another seed found one lower by over 0.1 eV for 29 (18%), by 1.12 eV at most, and only a higher one for 25. It found one for 1 of the 2 that had none.", "In 14 random cases with no spin in the narrower cells, VASP's r²SCAN+rVV10 gave the saddles' heights over their two ends within 0.008 eV of this program's on average (1.0% of their mean size), and 0.04 eV at worst."], "outcome": "The top is a saddle that was converged on DFT's forces, with a negative curvature along its mode. DFT relaxations from its two sides gave the structures before and after it. Those could stop at 0.05 eV/Å, so either may be a shelf and no true minimum.", "top_above_the_reactants_eV": {"covered": {"rev-vdW-DF2": 0.17, "r²SCAN+rVV10": 0.09, "optB88-vdW": 0.33, "RPBE": 1.16, "range": "1.07 eV, 245% of their mean size (0.24 eV without RPBE)"}}, "top_above_the_free_molecule_eV": {"covered": {"rev-vdW-DF2": -0.03, "r²SCAN+rVV10": -0.15, "optB88-vdW": 0.07, "RPBE": 1.23, "range": "1.38 eV, 373% of their mean size (0.22 eV without RPBE)", "signs": "differ"}}, "top_above_the_products_eV": {"covered": {"rev-vdW-DF2": 2.4, "r²SCAN+rVV10": 2.71, "optB88-vdW": 2.38, "RPBE": 2.33, "range": "0.38 eV, 15% of their mean size (0.33 eV without RPBE)"}}, "reaction_energy_eV": {"covered": {"rev-vdW-DF2": -2.23, "r²SCAN+rVV10": -2.62, "optB88-vdW": -2.05, "RPBE": -1.17, "range": "1.45 eV, 72% of their mean size (0.57 eV without RPBE)", "signs": "agree"}, "clean": {"rev-vdW-DF2": -2.42, "r²SCAN+rVV10": -2.64, "optB88-vdW": -2.32, "RPBE": -2.24}}, "rates": {"about": "By transition-state theory, at kT/h over the highest in free energy of the top and the two sides, with no tunnelling, diffusion or count of equivalent paths. Where two fragments meet, a constant is per site, and is to be multiplied by both coverages. The adsorbate's atoms vibrate harmonically on a rigid slab, with imaginary modes and those under 50 cm⁻¹ raised to that, which understates the entropy of what is loosely bound. They leave out the layer's own vibrations and the entropy of its arrangements.", "°C": [200, 300, 400], "forward": {"rev-vdW-DF2_zero_point_change_to_the_top_eV": -0.05, "rev-vdW-DF2_prefactor_over_the_top_at_300_°C_per_s": "2.6e+11", "log10_rate_constant_per_s": {"rev-vdW-DF2": [10.1, 10.3, 10.5], "r²SCAN+rVV10": [10.9, 11.0, 11.1], "optB88-vdW": [8.4, 8.9, 9.3], "RPBE": [-0.5, 1.6, 3.0], "range": [11.4, 9.4, 8.1], "range_without_RPBE": [2.5, 2.1, 1.8]}}, "backward": {"rev-vdW-DF2_zero_point_change_to_the_top_eV": -0.06, "rev-vdW-DF2_prefactor_over_the_top_at_300_°C_per_s": "6.8e+12", "log10_rate_constant_per_s": {"rev-vdW-DF2": [-12.2, -7.7, -4.6], "r²SCAN+rVV10": [-15.5, -10.5, -7.0], "optB88-vdW": [-11.9, -7.5, -4.4], "RPBE": [-11.4, -7.1, -4.1], "range": [4.1, 3.4, 2.9], "range_without_RPBE": [3.6, 3.0, 2.6]}}, "from_the_gas": {"about": "Of an ideal gas that is trapped at every collision, and then either leaves or takes this step, on 15 sites a nm². It assumes a free way to where the path begins, which may be a ready hole in the layer, so the real chance may be orders of magnitude lower.", "collisions_per_site_and_s_at_10_Pa": [7100.0, 6500.0, 6000.0], "log10_chance_per_collision_if_the_way_in_is_free": {"rev-vdW-DF2": [-2.3, -2.3, -2.3], "r²SCAN+rVV10": [-1.1, -1.3, -1.4], "optB88-vdW": [-3.4, -3.2, -3.1], "RPBE": [-15.8, -13.4, -11.7], "range": [14.7, 12.1, 10.3], "range_without_RPBE": [2.3, 1.9, 1.7]}}}, "in_rev-vdW-DF2": {"apart": {"HI*": "it lies clear of the slab", "H*": "H to 3 Ru", "I*": "I to 3 Ru"}, "along_the_path": {"before": {"eV_against_the_top_on_the_structures_mesh": -0.07, "parting_I1–H2_Å": 1.77, "bonded": "I to 3 Ru"}, "top": {"eV_against_the_top_on_the_structures_mesh": 0.0, "parting_I1–H2_Å": 1.83, "bonded": "I to 3 Ru"}, "after": {"eV_against_the_top_on_the_structures_mesh": -1.95, "parting_I1–H2_Å": 3.18, "bonded": "I to 3 Ru; H to 1 Ru"}}, "at_the_top": {"bonds_to_the_slab_Å": {"I1–Ru(s)": [2.65, 2.71, 3.08]}, "own_bonds_Å": {"I1–H2": 1.83}, "bader_charge_e": -0.05, "bader_charges_e": {"I1": 0.1, "H2": -0.14}, "work_function_eV": {"the_layer_alone": 4.04, "with_it": 4.04}, "wavenumbers_cm-1": "536i 62 95 127 560 1019", "to_the_nearest_spectators_Å": ["H2–H(l) 1.78", "I1–H(l) 2.68", "I1–H(l) 2.80"], "structure_Å": "I1 0.00 0.00 2.22; H2 -1.57 -0.85 2.62; Ru(s) 0.47 -1.39 -0.06; Ru(s) -0.88 0.95 -0.09; Ru(s) 1.83 0.99 -0.06; H(l) -1.44 -2.61 2.43; H(l) 2.23 -1.44 2.57; H(l) -2.62 0.88 2.62"}}, "notes": ["HI* is bound differently on the clean face (I to 1 Ru), so the two faces' values are of unlike states.", "The clean face's top is no saddle."], "doubts": ["The barrier to getting through the layer from the gas has no estimate here, and may be what limits this step.", "Some of these results are doubtful; see the notes after them."], "notes_on_the_results": {"doubts": ["In rev-vdW-DF2 2 of 3 starts of HI* on the clean face didn't stay as they were. The lowest of those became H* + I*, 2.30 eV below the given state, which may be short-lived."]}, "run_times": ["a search for a fragment's layers with the learned potential PET-MAD (124 atoms): 1,843 s on 16 vCPUs (AMD EPYC).", "anneals by molecular dynamics, and relaxations with a learned potential, and not DFT (94 atoms): 102 s on one shared H100.", "relaxations with a learned potential, and not DFT (94 atoms): 1 s on one shared H100.", "rev-vdW-DF2 relaxation of a slab in our DFT code, 4 runs (94 atoms): 94 to 155 s each on 16 vCPUs (AMD EPYC).", "rev-vdW-DF2 single point on a slab in our DFT code, with a search for lower electronic states, 3 runs (94 to 96 atoms): 31 to 346 s each on 16 vCPUs (AMD EPYC).", "a search for a fragment's poses with the learned potential PET-MAD (66 atoms): 152 s on 16 vCPUs (AMD EPYC).", "a search for a step's saddles with the learned potential PET-MAD, 2 runs (66 to 96 atoms): 590 to 1,717 s each on 16 vCPUs (AMD EPYC, Intel Xeon).", "a search for a fragment's poses among spectators with the learned potential PET-MAD (96 atoms): 502 s on 16 vCPUs (Intel Xeon).", "rev-vdW-DF2 search for a saddle and its ends in our DFT code, with the learned potential PET-MAD choosing the steps (96 atoms): 1,032 s on 16 vCPUs (Intel Xeon).", "r²SCAN+rVV10 single point on a slab in our DFT code, with a search for lower electronic states, 2 runs (94 to 96 atoms): 135 to 342 s each on 16 vCPUs (AMD EPYC, Intel Xeon).", "optB88-vdW single point on a slab in our DFT code, with a search for lower electronic states, 2 runs (94 to 96 atoms): 70 to 75 s each on 16 vCPUs (AMD EPYC).", "RPBE single point on a slab in our DFT code, with a search for lower electronic states, 2 runs (94 to 96 atoms): 39 to 69 s each on 16 vCPUs (AMD EPYC, Intel Xeon).", "rev-vdW-DF2 force constants of an adsorbate by finite differences in our DFT code (96 atoms): 280 s on 16 vCPUs (Intel Xeon)."]}